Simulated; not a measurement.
{"film": "amorphous TiSi₂O₆", "guest": "Rh", "charge": "+1", "method": "Plane-wave PAW DFT in our DFT code, at Γ, in fixed periodic cells with one added atom of the guest. Many starts were proposed by a learned potential, and r²SCAN found every structure here, with a cutoff of 330 eV, coarse grids and a held total spin. Energies are single points at those structures, with a free spin and the program's search for lower electronic states, in r²SCAN, r²SCAN+rVV10 and PBEsol at 570 eV, and in HSE06 and DD-PBE0 at 510 eV. (The cutoffs are smooth, and the program's warnings quote their upper ends, 10% higher.) Another method may prefer another site, spin or path than r²SCAN's. DD-PBE0 is PBE0 with 1/ε∞ of exact exchange, here 0.37. A full shell with a wide gap was tested for a magnetic state only in r²SCAN. There is no spin–orbit coupling, and no thermal or zero-point term. A cell's highest filled and lowest empty Kohn–Sham levels are given where they lie at the guest, shifted for its images, which can put them outside the gap.", "cells": "The film is modelled by 5 periodic cells, with no surface, which were chosen from 8 for a low energy and a wide gap. They were quenched from the melt, with springs to keep hot anions from pairing: 3 by the learned potential NEP89, under 1 GPa, at a median of about 10 K/ps and 2 by the learned potential PET-MAD-S 1.6 at a median of about 300 K/ps. The learned potential PET-MAD-S 1.6 then annealed each briefly and kept whichever of 210 or more local disturbances lowered it, and r²SCAN+rVV10 relaxed it to zero stress. This record uses 2 of them.", "check_against_measurements": "This film and charge haven't been checked. In the method's main check, which it missed, singly charged ions' barriers in SiO₂ and As₂Se₃ were about a quarter too low. Six looser comparisons were from 56% too low to 31% too high, and four disputed or doubtful measurements were missed by factors of 2 to 9.", "known_errors": "Cells' barriers scatter by a median 21% of their mean. A missed chain leaves a barrier too high, and a missed site too low. Searched twice as hard from another seed, 11 barriers under 2.8 eV moved by a mean of 7% (37% at worst). Higher ones are usually too high: 11 moved by a mean of 12% (39% at worst), mostly downwards. The RPA, at r²SCAN's structures, differed from 113 full shells' barriers by a mean of 4%, and VASP's r²SCAN from 14 barriers by 1%. In cells four times as large, 9 barriers at charge +1 moved by a mean of 1.4%, and 3 other saddles weren't found again. Real films have rarer and deeper traps, and other defects, than a few small cells do.", "film_alone": {"atoms_in_a_cell": {"O": 72, "Si": 24, "Ti": 12}, "density_g_per_cm3": 2.47, "r²SCAN_permittivity_at_Γ_as_a_median_of_three_cells": {"static": 5.7, "optical": 2.7}, "gap_at_Γ_eV": {"r²SCAN": 3.78, "r²SCAN+rVV10": 3.78, "PBEsol": 3.38, "HSE06": 5.08, "DD-PBE0": 7.1}}, "definitions": "A cell's barrier is the highest top on the lowest chain of hops found that takes the guest from its lowest site to a site at least 10 Å away, and counts from the lowest site. The search, in r²SCAN, pulled the guest from the low sites in many directions, ran elastic bands between some of them, converged the saddles that mattered, and relaxed to both sides of each. The other methods were run only at the first site and r²SCAN's one or two highest tops, so they can miss their own highest. It's that atom's own barrier, with no field and no other defect. The charge is the whole cell's, and the barrier has no correction for its images. The film's strain energy is that of its atoms as they stand, with the guest taken away, over the untouched film. Its lasting change compares the last site with the first, each emptied and relaxed. Two of the film's atoms count as bonded up to 0.33 Å over their covalent radii's sum, unless both are Si, Ge, B or P and they share two or more N, O or C neighbours. A bond is listed as broken or made only if their distance also changes by over 0.5 Å, and a metal's contacts with metals, Si or Ge aren't listed.", "this_charge's_mean_energy_over_the_stablest_at_mid-gap_eV": {"r²SCAN": 0.0, "HSE06": 0.0}, "mean_barrier_eV": {"r²SCAN": 1.27, "r²SCAN+rVV10": 1.25, "PBEsol": 1.27, "HSE06": 1.24, "DD-PBE0": 1.21}, "methods_spread_percent_of_r²SCAN's": 5, "methods_agree_on_the_cells'_order": true, "rates": {"about": "log₁₀ of the rate a second of such a move, from each method's mean barrier, with an assumed prefactor of 10¹³ a second, no field, and the film and the charge unchanged. An error of 0.2 eV is 1.5 powers of ten at 400 °C.", "100 °C": {"r²SCAN": -4.2, "r²SCAN+rVV10": -3.9, "PBEsol": -4.2, "HSE06": -3.7, "DD-PBE0": -3.3, "r²SCAN's_slowest_and_fastest_cells": [-12.1, 3.9]}, "400 °C": {"r²SCAN": 3.5, "r²SCAN+rVV10": 3.6, "PBEsol": 3.5, "HSE06": 3.7, "DD-PBE0": 3.9, "r²SCAN's_slowest_and_fastest_cells": [-0.9, 8.0]}}, "by_cell": {"cell 2": {"search": "264 pulls and 8 bands met 95 sites and 37 converged saddles, in 6,954 force calls, of which the last 3,996 gained little or nothing.", "barrier_eV": {"r²SCAN": 0.67, "r²SCAN+rVV10": 0.67, "PBEsol": 0.57, "HSE06": 0.7, "DD-PBE0": 0.71}, "r²SCAN": {"lowest_site": {"film's_bonds_changed": "none", "neighbours_Å": "O 2.24, O 2.25, O 2.30, O 2.61, O 2.62, Ti 2.63", "guest's_Bader_charge_e": 0.82, "cell's_moment_μB": 2.0, "guest's_Hirshfeld_moment_μB": 1.78, "highest_filled_level": {"over_the_film's_valence_edge_eV": 1.18, "share_on_the_guest": 0.83}, "lowest_empty_level": {"over_the_film's_valence_edge_eV": 3.02, "share_on_the_guest": 0.83}, "film's_strain_energy_eV": 0.46, "atoms_within_3.6_Å_of_the_guest_xyz": "O -2.09 0.06 -0.82; O -0.88 0.55 2.00; O 0.59 -0.92 -2.02; O 1.57 2.08 -0.14; O 0.92 -2.45 0.01; Ti -2.36 0.75 0.87; Si 1.26 -2.36 -1.57"}, "highest_top": {"distance_from_the_lowest_site_Å": 3.4, "film's_bonds_changed_since_then": "none", "guest's_Bader_charge_e": 0.76, "cell's_moment_μB": 2.0, "guest's_Hirshfeld_moment_μB": 1.72, "highest_filled_level": {"over_the_film's_valence_edge_eV": 1.18, "share_on_the_guest": 0.78}, "lowest_empty_level": {"over_the_film's_valence_edge_eV": 2.62, "share_on_the_guest": 0.78}, "film's_strain_energy_eV": 0.62}, "hops": [{"top_eV": 0.56, "neighbours_at_the_top_Å": "O 2.21, O 2.25, O 2.49, O 2.65", "next_site_eV": 0.23, "neighbours_there_Å": "O 2.25, O 2.33, O 2.35, O 2.38", "guest_moves_Å": 3.6, "film's_largest_move_Å": 0.4, "lesser_sites_passed": 3}, {"top_eV": 0.52, "neighbours_at_the_top_Å": "O 2.24, O 2.28, O 2.48, O 2.54", "next_site_eV": 0.31, "neighbours_there_Å": "O 2.29, O 2.30, O 2.34, O 2.43", "guest_moves_Å": 1.3, "film's_largest_move_Å": 0.3}, {"top_eV": 0.67, "next_site_eV": 0.42, "neighbours_there_Å": "O 2.14, O 2.28, O 2.29, O 2.41, Ti 2.66", "guest_moves_Å": 1.8, "film's_largest_move_Å": 0.2, "lesser_sites_passed": 1}, {"top_eV": 0.63, "neighbours_at_the_top_Å": "O 2.12, O 2.38, O 2.43, O 2.66", "next_site_eV": 0.3, "neighbours_there_Å": "O 2.26, O 2.27, O 2.47, O 2.53, O 2.68", "guest_moves_Å": 1.8, "film's_largest_move_Å": 0.3}, {"top_eV": 0.51, "neighbours_at_the_top_Å": "O 2.24, O 2.26, Ti 2.62", "next_site_eV": 0.17, "neighbours_there_Å": "O 2.32, O 2.36, O 2.39, O 2.45, O 2.49", "guest_moves_Å": 1.4, "film's_largest_move_Å": 0.3}, {"top_eV": 0.6, "neighbours_at_the_top_Å": "O 2.27, O 2.31", "next_site_eV": 0.38, "neighbours_there_Å": "O 2.16, O 2.23, O 2.31, O 2.55", "guest_moves_Å": 5.8, "film's_largest_move_Å": 0.3, "lesser_sites_passed": 7}], "film's_bonds_changed_at_the_end": "none", "lasting_change_in_the_film_eV": 0.0}}}, "run_times": ["further relaxations at one charge, in r²SCAN at the searches' cutoff, in our DFT code, 2 runs (109 atoms): 107 to 147 s each on one H100.", "a stretch of the search for hops, in r²SCAN at the searches' cutoff, in our DFT code, 4 runs (109 atoms): 397 to 2,617 s each on one H100.", "searches for saddles and their ends with a learned potential, and not DFT, 2 runs (109 atoms): 493 to 567 s each on one shared H100.", "saddles from proposed paths, in r²SCAN at the searches' cutoff, in our DFT code (109 atoms): 484 s on one H100.", "single points in r²SCAN, with the search for lower states, in our DFT code, 7 runs (108 to 109 atoms): 222 to 1,848 s each on 8 vCPUs (AMD EPYC 9755).", "single points in r²SCAN, then r²SCAN+rVV10, then PBEsol, with the search for lower states, in our DFT code, 6 runs (109 atoms): 284 to 1,134 s each on 8 vCPUs (AMD EPYC 9755).", "single points in HSE06, then DD-PBE0, with the search for lower states, in our DFT code, 6 runs (109 atoms): 37 to 109 s each on one H100.", "relaxations of the film with the guest taken out, in r²SCAN at the searches' cutoff, in our DFT code, 2 runs (108 atoms): 166 to 178 s each on 4 vCPUs (AMD EPYC 9755)."]}